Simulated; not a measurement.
{"formula": "Sc4BBr2Cl3", "space_group": "C2/m", "property": "optical response and colour of a metal", "method": {"name": "r²SCAN", "program": "dft", "known_error": "In our tests on 21 metals, its reflectance near 633 nm missed the measured one by 4 percentage points in the median, but by 19 to 28 in copper, TiN and AuAl₂, and in an earlier test by 38 in VN."}, "notes": ["The spectrum is that of independent particles, without local fields or spin–orbit coupling. The free electrons' damping isn't calculated, but taken as 0.1 eV. The transitions between bands are smeared by 0.1 eV, and their lifetimes, which would smooth peaks and dips, are left out.", "A reflectance is a flat surface's at normal incidence, and the colour is that of its mirror reflection in daylight. They and ε are means over polarisations. The film is free-standing and has that mean ε, and the sunlight is AM1.5G. The sphere is far smaller than the wavelength, and a value for a range is a mean over photon energy. The dip is the lowest clear local minimum from 390 to 750 nm, and its place is only rough.", "The lowest plasmon is taken as the first energy at which ε₁ rises through zero with an ε₂ under 2, or under 5 if that zero is sharp. The strongest peak of energy loss can lie far higher."], "caution": "Some of these results are doubtful; see the notes after them.", "values": {"unscreened_plasma_energy_of_free_electrons_eV": 2.06, "least_unscreened_plasma_energy_over_polarisations_eV": 0.62, "polarisation_of_plasmon_and_onset": "in the direction in which the crystal conducts best", "lowest_plasmon_eV": 1.25, "interband_onset_eV": null, "width_of_clear_window_above_plasmon_eV": 0.0, "reflectance_percent": {"450 nm": 16, "550 nm": 26, "633 nm": 31, "650 nm": 30}, "permittivity_at_633_nm": {"ε1": 5.2, "ε2": 7.9}, "dip_in_reflectance": {"wavelength_nm": 430, "reflectance_percent": 15}, "interband_ε2": {"0.5 eV": 4.8, "0.75 eV": 0.62, "1 eV": 0.53, "1.25 eV": 0.79, "1.5 eV": 2.7, "2 eV": 7.7, "3 eV": 2.6, "5 eV": 2.4}, "colour_CIELAB": {"L*": 58, "a*": 4, "b*": 18, "C*": 19}, "sunlight_absorbed_by_an_opaque_piece_percent": 72, "daylight_through_a_10_nm_film_percent": 58, "width_of_hyperbolic_range_eV": 0.56, "absorption_of_a_small_sphere_in_water_um2_per_um3": {"400 to 700 nm": 15, "700 to 1350 nm": 8.7}, "mean_interband_ε2_from_800_to_2500_nm": 1.3}, "structure": {"cell": {"a": 16.758, "b": 3.604, "c": 7.393, "beta": 102.26}, "sites": [["Sc", "4i", 0.1395, 0, 0.0759], ["Sc", "4i", 0.5003, 0, 0.2129], ["B", "2a", 0, 0, 0], ["Br", "4i", 0.3282, 0, 0.1778], ["Cl", "2c", 0, 0, 0.5], ["Cl", "4i", 0.3409, 0, 0.6729]], "relaxed_in": "r²SCAN", "starting_structure": "a calculated one from the Open Quantum Materials Database"}, "ground_state": {"method": "r²SCAN", "program": "dft", "energy_above_hull_meV_per_atom": 5, "magnetic_order": "none"}, "notes_on_the_results": {"notes": ["The free electrons' plasma energy is 2.06 eV (3.4 along b, 1.0 at 11° from c and 0.6 at 23° from a). The plasmon is given for light polarised in the direction in which the crystal conducts best. With the transitions between bands, the lowest plasmon lies at 1.25 eV, where that polarisation's ε₁ rises through zero and ε₂, with the free electrons' part, is 1.9.", "Up to 8 eV, the mean ε₂ of the transitions between bands has local peaks of 7.9 at 2.0 eV, 3.9 at 3.7 eV, 4.5 at 4.6 eV and 5.9 at 7.3 eV. For light polarised in the direction in which the crystal conducts best, the ε₂ of the transitions between bands is already over 1 at 0.3 eV, the lowest energy that is looked at, so no onset is given. But it falls under 1 higher up. Counting only energies below 5 eV, it stays there longest from 0.52 eV, and that stretch ends at 1.21 eV. It is over 1 at the plasmon, so no clear window, in which it would stay under 1, opens there.", "At 633 nm, by axis, ε is 2.3 + 4.6i along b, 5.2 + 14i perpendicular to the bc plane and 8.1 + 4.9i along c. Depending on the polarisation, the reflectance runs from 23 to 44%, a contrast of 21 points.", "Between 0.5 and 5 eV, a small sphere of it in water absorbs with its most prominent peak at 4.76 eV, where its cross-section for each volume is 45 μm² per μm³ and ε is 1.5 + 3.6i for the polarisation that absorbs most. The sphere's plasmon needs ε₁ near −3.5 and a small ε₂.", "From 0.59 eV to 1.15 eV the crystal is hyperbolic: ε₁ is negative for one polarisation and positive for another, and in both larger in size than ε₂. The loss matters least at 0.76 eV, where ε is −14 + 2.6i along b and 4.6 + 0.85i at 36° from a. Its lower end is set by the positive ε₁, and just beyond it ε is 3.5 + 3.8i at 46° from c. Its upper end is set by the negative ε₁, and just beyond it ε is −1.2 + 1.4i along b.", "Its free electrons move almost only along one direction. Such a metal often opens a gap by a Peierls distortion, which needs a larger cell or less symmetry than the relaxation allows."]}, "run_times": {"this_property": ["r²SCAN single point with independent-particle optics (10 atoms, 288 k-points, 144-point k-mesh for the optics, 124 bands, k·p interpolation between the k-points): 90 s on 16 vCPUs (Intel Xeon)."]}}